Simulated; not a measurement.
{"series": "Permittivity and gap: perovskite SrTiO₃ with n times 1 Al for Ti and 1 interstitial H, in the lowest arrangement found, stress-free", "what_changes": "the share", "about": "These values are gathered from the members' own records, and the series may have further members that aren't given here. A pair of members is compared in the methods that have both. The methods disagree on it if two put it in opposite orders, each by more than any stated margin, and it's otherwise too close to tell if one is within that margin. Signs are counted likewise. A percentage is null where the mean size is within the margin. Agreement between methods doesn't show that they're right.", "quantities": [{"quantity": "1000 over the mean static permittivity", "methods_and_checks": [{"for": ["n = 0"], "about": "DFT in VASP at 0 K, in small ordered cells, from structures that the learned potential PET-MAD proposed. Each functional has its own relaxations. A ferroelectric cell's permittivity is that of one frozen domain. So a dopant or strain that makes it more polar can lower it here, and yet raise it at room temperature, by bringing the Curie point nearer. No such permittivity has a check against measurements. Of the checks against measurements that bear on such cells, r²SCAN+rVV10 passed 2 and missed 2, as the members' records say. Undoped SrTiO₃ is slightly ferroelectric here in r²SCAN+rVV10 and PBEsol, but not in the LDA, so a change that undoes this can raise its permittivity. The real crystal isn't polar even when cold, because of its ions' quantum motion, which is left out here."}, {"for": ["n = 1 in 8 formula units, Sr₈Ti₇AlHO₂₄", "n = 1 in 4 formula units, Sr₄Ti₃AlHO₁₂"], "about": "DFT in VASP at 0 K, in small ordered cells, from structures that the learned potential PET-MAD proposed. Each functional has its own relaxations. A ferroelectric cell's permittivity is that of one frozen domain. So a dopant or strain that makes it more polar can lower it here, and yet raise it at room temperature, by bringing the Curie point nearer. No such permittivity has a check against measurements. Of the checks against measurements that bear on such cells, r²SCAN+rVV10 passed 2 and missed 3, as the members' records say. It missed the check of changes with doping and alloying. A doped cell is one arrangement in one shape of cell, either of which can decide the sign of a change. Undoped SrTiO₃ is slightly ferroelectric here in r²SCAN+rVV10 and PBEsol, but not in the LDA, so a change that undoes this can raise its permittivity. The real crystal isn't polar even when cold, because of its ions' quantum motion, which is left out here."}], "members": [{"member": "n = 0", "note": "By formal charges, its ions' shifts give a polarisation in µC/cm² of 8.6 in r²SCAN+rVV10, 13.5 in PBEsol and 0 in the LDA. Its own record lists a doubt.", "r²SCAN+rVV10": 1.5, "PBEsol": 3.1, "LDA": 1.5}, {"member": "n = 1 in 8 formula units, Sr₈Ti₇AlHO₂₄", "note": "By formal charges, its ions' shifts give a polarisation in µC/cm² of 9.5 in r²SCAN+rVV10, 11.5 in PBEsol and 7.7 in the LDA. Its own record lists a doubt.", "r²SCAN+rVV10": 3.9, "PBEsol": 2.9, "LDA": 6.7}, {"member": "n = 1 in 4 formula units, Sr₄Ti₃AlHO₁₂", "note": "By formal charges, its ions' shifts give a polarisation in µC/cm² of 13.8 in r²SCAN+rVV10, 15.3 in PBEsol and 13.1 in the LDA. Its own record lists a doubt.", "r²SCAN+rVV10": 6.1, "PBEsol": 10.1, "LDA": 10.0}], "agreement": {"margin": 0.3, "all methods": {"on_each_member's_sign": {"agree": 3, "disagree": 0}, "on_each_pair's_order": {"agree": 2, "disagree": 0, "too_close_to_tell": 1}}, "PBEsol against r²SCAN+rVV10": {"on_each_member's_sign": {"agree": 3, "disagree": 0}, "on_each_pair's_order": {"agree": 2, "disagree": 0, "too_close_to_tell": 1}, "mean_difference": 1.53, "mean_absolute_difference_as_percent_of_the_mean_size": 57.4, "mean_absolute_difference_in_changes_between_members_as_percent_of_their_mean_size": 108.7}, "LDA against r²SCAN+rVV10": {"on_each_member's_sign": {"agree": 3, "disagree": 0}, "on_each_pair's_order": {"agree": 3, "disagree": 0}, "mean_difference": 2.23, "mean_absolute_difference_as_percent_of_the_mean_size": 58.3, "mean_absolute_difference_in_changes_between_members_as_percent_of_their_mean_size": 84.8}}}, {"quantity": "the permittivity between fields of ±1 MV/cm along the most polarisable axis", "methods_and_checks": [{"for": ["n = 0"], "about": "DFT in VASP at 0 K, in small ordered cells, from structures that the learned potential PET-MAD proposed. Each functional has its own relaxations. Of the checks against measurements that bear on such cells, r²SCAN+rVV10 passed none and missed 1, as the members' records say."}, {"for": ["n = 1 in 8 formula units, Sr₈Ti₇AlHO₂₄", "n = 1 in 4 formula units, Sr₄Ti₃AlHO₁₂"], "about": "DFT in VASP at 0 K, in small ordered cells, from structures that the learned potential PET-MAD proposed. Each functional has its own relaxations. Of the checks against measurements that bear on such cells, r²SCAN+rVV10 passed none and missed 1, as the members' records say. A doped cell is one arrangement in one shape of cell, either of which can decide the sign of a change."}], "members": [{"member": "n = 0", "note": "The field switches it in r²SCAN+rVV10 and PBEsol. Its own record lists a doubt.", "r²SCAN+rVV10": 239.0, "PBEsol": 267.0, "LDA": 195.0}, {"member": "n = 1 in 8 formula units, Sr₈Ti₇AlHO₂₄", "note": "Its own record lists a doubt.", "r²SCAN+rVV10": 154.0, "PBEsol": 171.0, "LDA": 131.0}, {"member": "n = 1 in 4 formula units, Sr₄Ti₃AlHO₁₂", "note": "The field switches it in r²SCAN+rVV10 and PBEsol. Its own record lists a doubt.", "r²SCAN+rVV10": 127.0, "PBEsol": 139.0, "LDA": 108.0}], "agreement": {"margin": 5.8, "all methods": {"on_each_member's_sign": {"agree": 3, "disagree": 0}, "on_each_pair's_order": {"agree": 3, "disagree": 0}}, "PBEsol against r²SCAN+rVV10": {"on_each_member's_sign": {"agree": 3, "disagree": 0}, "on_each_pair's_order": {"agree": 3, "disagree": 0}, "mean_difference": 19.0, "mean_absolute_difference_as_percent_of_the_mean_size": 11.0, "mean_absolute_difference_in_changes_between_members_as_percent_of_their_mean_size": 14.3}, "LDA against r²SCAN+rVV10": {"on_each_member's_sign": {"agree": 3, "disagree": 0}, "on_each_pair's_order": {"agree": 3, "disagree": 0}, "mean_difference": -28.7, "mean_absolute_difference_as_percent_of_the_mean_size": 16.5, "mean_absolute_difference_in_changes_between_members_as_percent_of_their_mean_size": 22.3}}}, {"quantity": "the gap, in eV", "methods_and_checks": [{"for": ["n = 0"], "about": "DFT in VASP at 0 K, in small ordered cells, from structures that the learned potential PET-MAD proposed. Each functional has its own relaxations, but for the hybrids and any G₀W₀, which are on the r²SCAN+rVV10 structures. Of the checks against measurements that bear on such cells, HSE06 passed 1 and missed none, as the members' records say."}, {"for": ["n = 1 in 8 formula units, Sr₈Ti₇AlHO₂₄", "n = 1 in 4 formula units, Sr₄Ti₃AlHO₁₂"], "about": "DFT in VASP at 0 K, in small ordered cells, from structures that the learned potential PET-MAD proposed. Each functional has its own relaxations, but for the hybrids and any G₀W₀, which are on the r²SCAN+rVV10 structures. Of the checks against measurements that bear on such cells, HSE06 passed 1 and missed none, as the members' records say. A doped cell is one arrangement in one shape of cell, either of which can decide the sign of a change."}], "members": [{"member": "n = 0", "note": "Its own record lists a doubt.", "r²SCAN+rVV10": 2.38, "PBEsol": 2.12, "LDA": 1.98, "HSE06": 3.49, "dielectric-dependent hybrid": 3.42}, {"member": "n = 1 in 8 formula units, Sr₈Ti₇AlHO₂₄", "note": "Its own record lists a doubt.", "r²SCAN+rVV10": 2.19, "PBEsol": 1.85, "LDA": 1.84, "HSE06": 3.31, "dielectric-dependent hybrid": 3.36}, {"member": "n = 1 in 4 formula units, Sr₄Ti₃AlHO₁₂", "note": "Its own record lists a doubt.", "r²SCAN+rVV10": 2.06, "PBEsol": 1.77, "LDA": 1.72, "HSE06": 3.2, "dielectric-dependent hybrid": 3.38}], "agreement": {"margin": 0.02, "all methods": {"on_each_member's_sign": {"agree": 3, "disagree": 0}, "on_each_pair's_order": {"agree": 2, "disagree": 0, "too_close_to_tell": 1}}, "PBEsol against r²SCAN+rVV10": {"on_each_member's_sign": {"agree": 3, "disagree": 0}, "on_each_pair's_order": {"agree": 3, "disagree": 0}, "mean_difference": -0.297, "mean_absolute_difference_as_percent_of_the_mean_size": 13.4, "mean_absolute_difference_in_changes_between_members_as_percent_of_their_mean_size": 25.0}, "LDA against r²SCAN+rVV10": {"on_each_member's_sign": {"agree": 3, "disagree": 0}, "on_each_pair's_order": {"agree": 3, "disagree": 0}, "mean_difference": -0.363, "mean_absolute_difference_as_percent_of_the_mean_size": 16.4, "mean_absolute_difference_in_changes_between_members_as_percent_of_their_mean_size": 18.7}, "HSE06 against r²SCAN+rVV10": {"on_each_member's_sign": {"agree": 3, "disagree": 0}, "on_each_pair's_order": {"agree": 3, "disagree": 0}, "mean_difference": 1.12, "mean_absolute_difference_as_percent_of_the_mean_size": 50.8, "mean_absolute_difference_in_changes_between_members_as_percent_of_their_mean_size": 9.4}, "dielectric-dependent hybrid against r²SCAN+rVV10": {"on_each_member's_sign": {"agree": 3, "disagree": 0}, "on_each_pair's_order": {"agree": 2, "disagree": 0, "too_close_to_tell": 1}, "mean_difference": 1.18, "mean_absolute_difference_as_percent_of_the_mean_size": 53.2, "mean_absolute_difference_in_changes_between_members_as_percent_of_their_mean_size": 87.5}}}]}